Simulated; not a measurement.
{"formula": "CoPd4Ag", "space_group": "P4/mmm", "property": "orbital make-up of the electronic states", "method": {"name": "r²SCAN, with Löwdin's projections of the states", "program": "our DFT code", "known_error": "In our tests on 61 crystals, our DFT code and VASP agreed within 0.05 eV on a centre and 1 point on a share nine times in ten, but another choice of orbitals often changes a share by 10 to 60% of itself, and typically moves a centre by 0.1 eV, or by 0.3 for an early metal's d and 0.7 for a metal's p."}, "notes": ["Our DFT code projects the states on free atoms' orbitals, made orthogonal by Löwdin's method, and our own script averages over energy, so counts and shares are approximate.", "A shell's centre is the mean energy of the middle 80% of its filled states, over all its element's atoms, and its marks are the means around their 10% and 90% points. Its count includes its share of the bonds, so a formally empty shell has one too.", "Energies are from the Fermi level, and states are counted down to −12 eV. A shell may have gaps between its marks, so its centre is a mean and needn't be a level. Weight in a distant band can pull a mark far out, and the centre too.", "Densities of states are of both spins, and are converged to about 5%, except beside narrow peaks and in dips. Those at the Fermi level are averaged over about 0.1 eV, so beside a steep edge they take in its tail.", "The rest of the states lies in shells that aren't named, such as most elements' outer s, or in no orbital, as between the atoms. Most metals' empty p shells aren't projected on, so their neighbours' counts and shares take in part of that weight.", "The remaining notes are on the crystal's structure and ground state.", "r²SCAN puts the magnetic metals Cr, Fe and Co too low in energy beside many of their compounds, so one that has been made can seem unstable, most of all where that element is among its competing phases.", "r²SCAN can give a metal moments that are too large, or that the real one lacks, and can choose the wrong order."], "caution": "The crystal's structure or ground state is in some doubt; see the notes after the results.", "values": {"filled_shells": {"Co 3d": {"electrons_per_atom": 7.5, "centre_eV": -2.79, "lower_mark_eV": -4.9, "upper_mark_eV": -0.6}, "Pd 4d": {"electrons_per_atom": 9.4, "centre_eV": -2.56, "lower_mark_eV": -4.7, "upper_mark_eV": -0.7}, "Ag 4d": {"electrons_per_atom": 9.8, "centre_eV": -4.4, "lower_mark_eV": -5.6, "upper_mark_eV": -2.4}}, "states_at_the_fermi_level_per_eV_per_atom": 0.76, "mean_states_per_eV_per_atom_in_ranges_from_the_fermi_level": {"−1.5 to 0 eV": 1.53, "−0.3 to 0 eV": 0.78, "0 to 0.3 eV": 0.64, "0 to 1.5 eV": 0.54}, "shares_at_the_fermi_level_percent": {"Pd 4d": 45, "Co 3d": 39, "Ag 4d": 1, "the rest": 15}, "states_at_the_fermi_level_per_eV_per_atom_of_its_element": {"Co 3d": 1.77, "Pd 4d": 0.51, "Ag 4d": 0.068}}, "structure": {"cell": {"a": 2.741, "c": 11.76}, "sites": [["Co", "1a", 0, 0, 0], ["Pd", "2g", 0, 0, 0.3221], ["Pd", "2h", 0.5, 0.5, 0.1495], ["Ag", "1d", 0.5, 0.5, 0.5]], "relaxed_in": "r²SCAN", "starting_structure": "a calculated one from the Alexandria database"}, "ground_state": {"method": "r²SCAN", "program": "our DFT code", "energy_above_hull_meV_per_atom": 13, "magnetic_order": "antiferromagnetic", "kind_of_order_is_decided_in_this_method": false}, "notes_on_the_results": {"notes": ["Within 1.5 eV of the Fermi level the density of states, per eV and atom and averaged over about 0.1 eV, is highest (2.01) at −0.65 eV. Within 1.5 eV of the Fermi level it is lowest (0.31) at the upper end of that range.", "The remaining notes are on the crystal's structure and ground state.", "The magnetic order is undecided, since the lowest states are too close to rank with confidence."]}, "run_times": {"this_property": ["Our DFT code, r²SCAN single point with density of states (12 atoms, 507 k-points, 1,728-point k-mesh for the density of states, spin-polarised): 39 s on 16 vCPUs (AMD EPYC)."]}}